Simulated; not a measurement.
{"fragment": "Si2Cl6", "formula": "Si2Cl6", "covered_by": "Mo*, 24 in the cell, or 19.4 a nm²", "face": "tetragonal MoSi₂(112)", "about": "Part of a network of reactions for the thermal atomic layer deposition of MoSi2 on itself. The slab was cut from the crystal at rev-vdW-DF2's lattice (a = 3.215, c = 7.867 Å), and is 8.3 Å thick, with its lowest 57% of atoms held and Si outermost. In rev-vdW-DF2 it had the lowest surface energy of 19 endings of 9 low-index faces that aren't polar, each in its smallest cell, at chemical potentials midway between those of the film's equilibria with its two neighbouring solids. In rev-vdW-DF2's tests of this slab with Cl, CO and an adatom, a finer k-mesh than the energies' moved an energy of adsorption by up to 0.02 eV (1.8%), a wider cell (where the site was the same) by 0.03 eV (2.3%), and more held layers by 0.09 eV (7.4%), where the percentages are of those energies' mean size. Its outer atoms shift off their symmetric places, in patterns that lie within 0.02 eV a cell of one another. The film is taken to be this form of the crystal, though it may grow in another, or be amorphous.", "method": "Plane-wave PAW DFT in our DFT code. rev-vdW-DF2 made the structures and vibrations, from starts that learned potentials proposed, and r²SCAN+rVV10, optB88-vdW and RPBE are single points on those structures. optB88-vdW is close kin to rev-vdW-DF2, so their agreement shows little. RPBE has no dispersion, so it binds large fragments too weakly, to the slab and to each other. A star marks what is adsorbed. Energies are electronic, with no zero-point energy unless they say so. PET-MAD ran with D3 dispersion. The slab is Mo24Si60, with its lowest 48 atoms held, in a cell of 1.24 nm² by 30 Å, with a dipole correction. Its k-mesh is 2×2 shifted for structures and 3×3 for energies, which are extrapolated from a Gaussian smearing of 0.2 eV. Each energy had a search for lower electronic states. rev-vdW-DF2's also tested for a magnet, and the other methods have spin only where it found one. In a bond or a structure the slab's atoms are marked (s) and the layer's (l), and z is from the slab's highest atom under the layer alone. Atoms count as bonded within 1.22 times the sum of their covalent radii plus 0.1 Å, and hollows of different stacking aren't told apart. The layer serves as the surface. Its atoms stay near their places in the lowest arrangement found in which all touch the slab, and none of the slab's moves by over about 1.8 Å. Each energy is taken against that layer alone. Whatever the equation names is added to the whole layer. Whether such a layer would form, or last at a process's temperature, isn't tested here.", "the_layer_alone_in_rev-vdW-DF2": {"copies_by_their_bonds": {"Mo to 1 Si": 9, "Mo to 2 Mo and 5 Si": 6, "Mo to 1 Mo and 2 Si": 3, "Mo to 1 Mo and 3 Si": 3, "Mo to 2 Si": 3}, "contacts_of_bonding_length_between_copies": {"Mo–Mo": 73}}, "known_errors": ["Against 9 binding energies of H, O and small molecules on Ru, Rh and Ir, derived from measurements, the mean absolute error was 0.33 eV (29% of the mean size) in rev-vdW-DF2, 0.49 (43%) in r²SCAN+rVV10, 0.33 (29%) in optB88-vdW and 0.29 (25%) in RPBE. In rev-vdW-DF2, all of them were too strong. RPBE's error is mostly that of NH₃ and two alkanes, which it binds too weakly or not at all. In rev-vdW-DF2, 7 differences between them of over 0.2 eV (0.61 on average) were 25% off, and 100% had the right sign. So rev-vdW-DF2 missed our pass mark (0.2 eV and 25%, with differences under 50% off and 85% right in sign). Trends between faces are barely tested. No measured case had a halogen, a precursor or a large ligand, or was on Mo or a compound.", "That check is of clean faces. Among spectators only two values were checked, water's binding among O on Ru and CO's barrier to burning among O on Rh (with 0.44 of a layer, against the measured 0.5), and the mean absolute error was 0.18 eV (20% of the mean size) in rev-vdW-DF2, 0.33 (37%) in r²SCAN+rVV10, 0.18 (21%) in optB88-vdW and 0.27 (30%) in RPBE. These are too few for a pass.", "A lower arrangement may exist. A fragment that is no step's reactant has seldom had such a start.", "Of 161 random states and tops on covered faces, a search twice as long from another seed found one lower by over 0.1 eV for 29 (18%), by 1.12 eV at most, and only a higher one for 25. It found one for 1 of the 2 that had none.", "In 14 random cases with no spin in the narrower cells, VASP's r²SCAN+rVV10 gave the saddles' heights over their two ends within 0.008 eV of this program's on average (1.0% of their mean size), and 0.04 eV at worst."], "search": "The learned potential PET-MAD relaxed 112 starts, and then 96 changes to the lowest. The starts brought the free molecule down onto the layer, so a lower form may lie behind a barrier. Another learned potential relaxed the lowest again, with more starts. DFT relaxed 5 of the proposed structures.", "run_times": ["a search for a fragment's layers with the learned potential PET-MAD (112 atoms): 2,851 s on 16 vCPUs (AMD EPYC).", "anneals by molecular dynamics, and relaxations with a learned potential, and not DFT (108 atoms): 99 s on one shared H100.", "relaxations with a learned potential, and not DFT, 2 runs (108 to 116 atoms): 1 to 28 s each on one shared H100.", "rev-vdW-DF2 relaxation of a slab in our DFT code, 9 runs (108 to 116 atoms): 120 to 2,561 s each on 16 vCPUs (AMD EPYC, Intel Xeon).", "rev-vdW-DF2 single point on a slab in our DFT code, with a search for lower electronic states, 3 runs (108 atoms): 24 to 393 s each on 16 vCPUs (AMD EPYC).", "a search for a fragment's poses with the learned potential PET-MAD (116 atoms): 2,054 s on 16 vCPUs (AMD EPYC).", "r²SCAN+rVV10 single point on a slab in our DFT code, with a search for lower electronic states (108 atoms): 282 s on 16 vCPUs (AMD EPYC).", "optB88-vdW single point on a slab in our DFT code, with a search for lower electronic states (108 atoms): 53 s on 16 vCPUs (AMD EPYC).", "RPBE single point on a slab in our DFT code, with a search for lower electronic states (108 atoms): 80 s on 16 vCPUs (AMD EPYC)."]}